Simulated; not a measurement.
{"formula": "Ba2Sr2Zn3", "space_group": "R-3m", "property": "plasma frequency and Fermi velocity", "method": {"name": "r²SCAN", "program": "The DFT code and BoltzTraP2 26.3.1", "known_error": "In our tests on 28 metals, its plasma frequencies missed the measured ones by 13% in the median and were mostly too high, most of all in the magnets Fe and FeSn, at 1.7 and 2.6 times the measured."}, "notes": ["BoltzTraP2 interpolated the bands from 266 irreducible k-points. The sums over the Fermi surface are at 300 K, without spin–orbit coupling. The plasma frequency is Drude's, unscreened. All electrons are taken to have one mean free path λ, which isn't calculated. Correlations that make electrons heavier are left out.", "These are the figures of the magnetic order that is given, and can change much with that order."], "caution": "The crystal's structure or ground state is in some doubt; see the notes after the results.", "values": {"plasma_frequency_eV": 2.65, "rms_fermi_velocity_1e5_m_per_s": 3.24, "resistivity_times_mean_free_path_1e-16_ohm_m2": 24.3, "lowest_plasma_frequency_eV": 2.57, "highest_plasma_frequency_eV": 2.81, "resistivity_times_mean_free_path_along_best_axis_1e-16_ohm_m2": 22.9, "resistivity_times_mean_free_path_along_worst_axis_1e-16_ohm_m2": 25.1, "spin_polarisation_of_current_percent": -1}, "structure": {"cell": {"a": 5.588, "c": 28.022}, "sites": [["Ba", "6c", 0, 0, 0.1228], ["Sr", "6c", 0, 0, 0.3715], ["Zn", "3a", 0, 0, 0], ["Zn", "6c", 0, 0, 0.2545]], "relaxed_in": "r²SCAN", "starting_structure": "a calculated one from the Alexandria database"}, "ground_state": {"method": "r²SCAN", "program": "dft", "energy_above_hull_meV_per_atom": 61, "magnetic_order": "ferromagnetic", "kind_of_order_is_decided_in_this_method": false}, "notes_on_the_results": {"notes": ["The plasma frequency is 2.57 eV in the ab plane and 2.81 along c, with a root mean square of 2.65.", "The resistivity times λ is 25.1 × 10⁻¹⁶ Ω m² in the ab plane and 22.9 along c, with a harmonic mean of 24.3.", "The mean plasma frequency is 1.86 eV for the majority spin and 1.89 eV for the minority spin, which add in squares. In these sums the two spins have 0.48 and 0.45 states per eV and atom, with root-mean-square velocities of 3.16 and 3.31 × 10⁵ m/s. With one relaxation time, the current's spin polarisation is 1%, in favour of the minority spin.", "The remaining notes are on the crystal's structure and ground state.", "The magnetic order is undecided, since the lowest states are too close to rank with confidence. DFT often gives a metal weak moments that the real one lacks, so this one's may not be real."]}, "run_times": {"this_property": ["r²SCAN single point with band energies, 8 runs (7 atoms, 392 k-points, spin-polarised): from 10 s (bands at 42 k-points) to 31 s (bands at 320 k-points) on 16 vCPUs (AMD EPYC), summing to 2.5 min.", "BoltzTraP2, band interpolation and Boltzmann transport, 3 runs (7 atoms, 11 bands): from 3 s (42 irreducible k-points) to 3 s (266 irreducible k-points) on 4 vCPUs (AMD EPYC), summing to 9 s.", "Together these used 41 vCPU-minutes."]}}